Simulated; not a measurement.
{"formula": "PtCu3", "space_group": "I4/mmm", "property": "orbital make-up of the electronic states", "method": {"name": "r²SCAN, with Löwdin's projections of the states", "program": "our DFT code", "known_error": "In our tests on 61 crystals, our DFT code and VASP agreed within 0.05 eV on a centre and 1 point on a share nine times in ten, but another choice of orbitals often changes a share by 10 to 60% of itself, and typically moves a centre by 0.1 eV, or by 0.3 for an early metal's d and 0.7 for a metal's p."}, "notes": ["Our DFT code projects the states on free atoms' orbitals, made orthogonal by Löwdin's method, and our own script averages over energy, so counts and shares are approximate.", "A shell's centre is the mean energy of the middle 80% of its filled states, over all its element's atoms, and its marks are the means around their 10% and 90% points. Its count includes its share of the bonds, so a formally empty shell has one too.", "Energies are from the Fermi level, and states are counted down to −12 eV. A shell may have gaps between its marks, so its centre is a mean and needn't be a level. Weight in a distant band can pull a mark far out, and the centre too.", "Densities of states are of both spins, and are converged to about 5%, except beside narrow peaks and in dips. Those at the Fermi level are averaged over about 0.1 eV, so beside a steep edge they take in its tail.", "These states are calculated without spin–orbit coupling, which would split Pt 5d."], "caution": "Some of these results are doubtful; see the notes after them.", "structure": {"cell": {"a": 3.72, "c": 14.45}, "sites": [["Pt", "4e", 0, 0, 0.1248], ["Cu", "4c", 0, 0.5, 0], ["Cu", "4d", 0, 0.5, 0.25], ["Cu", "4e", 0, 0, 0.3743]], "relaxed_in": "r²SCAN", "starting_structure": "a calculated one from the Alexandria database"}, "values": {"filled_shells": {"Pt 5d": {"electrons_per_atom": 9.3, "centre_eV": -3.29, "lower_mark_eV": -5.4, "upper_mark_eV": -1.0}, "Cu 3d": {"electrons_per_atom": 9.8, "centre_eV": -2.66, "lower_mark_eV": -4.5, "upper_mark_eV": -1.3}}, "states_at_the_fermi_level_per_eV_per_atom": 0.29, "mean_states_per_eV_per_atom_in_ranges_from_the_fermi_level": {"−1.5 to 0 eV": 1.22, "−0.3 to 0 eV": 0.25, "0 to 0.3 eV": 0.29, "0 to 1.5 eV": 0.28}, "shares_at_the_fermi_level_percent": {"Cu 3d": 31, "Pt 5d": 24, "the rest": 45}, "states_at_the_fermi_level_per_eV_per_atom_of_its_element": {"Pt 5d": 0.27, "Cu 3d": 0.12}}, "ground_state": {"method": "r²SCAN", "program": "our DFT code", "energy_above_hull_meV_per_atom": 0, "magnetic_order": "none"}, "notes_on_the_results": {"notes": ["Within 1.5 eV of the Fermi level the density of states, per eV and atom and averaged over about 0.1 eV, is highest (2.36) at the lower end of that range. Within 1.5 eV of the Fermi level it is lowest (0.24) at −0.20 eV.", "The rest of the states lies in shells that aren't named, such as most elements' outer s, or in no orbital, as between the atoms. At the Fermi level it is so large that the named shells are a poor description. Most metals' empty p shells aren't projected on, so their neighbours' counts and shares take in part of that weight."]}, "run_times": {"this_property": ["Our DFT code, r²SCAN single point with density of states (8 atoms, 10×10×10 k-mesh, 18×18×18 k-mesh for the density of states): 26 s on 16 vCPUs (AMD EPYC)."]}}